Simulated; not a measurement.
{"formula": "BaZrO3", "space_group": "I4/mcm", "property": "core-level binding energy in X-ray photoemission", "of": {"line": "Ba 3d5/2"}, "method": {"name": "HSE06 without the valence electrons' spin–orbit coupling, with a core electron taken out of one atom in a supercell of 40 atoms, and the valence electrons relaxed (ΔSCF)", "program": "dft", "known_error": "In our tests without moments, this calculation in HSE06 put 15 measured lines of elements past Ti too low by 0.4 to 2.8 eV, and in our runs it put the 3d lines of Ba and Cs about 5 eV below estimates that add r²SCAN's shift to the metal's measured line, so only differences between one element's crystals should be set against measurements."}, "notes": ["The hole leaves the supercell charged. The DFT code adds 0.54 eV for its periodic images, with the electrons' permittivity of 4.5 that it gives in r²SCAN.", "Counted from the valence band's top, an energy tells as much of that top as of the atom's charge, and a spectrum that is counted from the Fermi level would lie higher.", "The energies are the calculation's own, with no measured line to set their scale. In the supercell, the DFT code's search for a lower state of the electrons was off. Satellites, vibrations and surfaces are left out.", "The remaining notes are on the crystal's structure and ground state.", "The gap in r²SCAN is typically 20 to 30% too narrow, by our tests."], "values": {"binding_energy_from_the_valence_band_top_eV": 773.31, "counted_from": "the valence band's top"}, "structure": {"cell": {"a": 5.945, "c": 8.412}, "sites": [["Ba", "4b", 0, 0.5, 0.25], ["Zr", "4c", 0, 0, 0], ["O", "4a", 0, 0, 0.25], ["O", "8h", 0.2428, 0.7428, 0]], "relaxed_in": "r²SCAN", "starting_structure": "a calculated one from the Materials Project"}, "ground_state": {"method": "r²SCAN", "program": "dft", "energy_above_hull_meV_per_atom": 0, "magnetic_order": "none"}, "notes_on_the_results": {"notes": ["The same calculation in plain r²SCAN gives 776.91 eV. Part of that difference is the core's own, and alike in all of the element's crystals."]}, "run_times": {"this_property": ["HSE06 single point (10 atoms, 32 k-points): 26 s on 16 vCPUs (Intel Xeon).", "r²SCAN DFPT permittivity and Born charges with their ground state (10 atoms, 75 k-points, 144-point k-mesh for the field's response in a reduced basis): 3.9 min on 4 vCPUs (Intel Xeon).", "pydefect, image-charge correction: 2 s on 4 vCPUs (AMD EPYC).", "HSE06 ΔSCF core-level binding energy from a ground state and a spin-polarised core-hole run (40 atoms, 8 k-points): 8.4 min on 16 vCPUs (Intel Xeon).", "r²SCAN single point (10 atoms, 32 k-points): 2 s on 4 vCPUs (Intel Xeon).", "r²SCAN ΔSCF core-level binding energy from a ground state and a spin-polarised core-hole run (40 atoms, 8 k-points): 25 s on 16 vCPUs (Intel Xeon).", "Together these used 2.7 vCPU-hours."]}}